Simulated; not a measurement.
{"material": "amorphous SiO₂/largely crystalline HfO₂ with an oxide layer of Be, at 3.6×10¹⁴ cations/cm²", "family": "thinner and thicker dipole layers between amorphous silica and largely crystalline hafnia", "design": {"dopant": "Be", "codopant": null, "share": 50, "cations": 4}, "added_cations_1e14_per_cm2": {"Be": 3.63}, "method": "Learned potentials made this structure. NEP89 quenched the two films, and PET-MAD relaxed them, and then, with every mass set to 25 u, melted the middle of the stack at 5000 K, held it at 3200 K for 4.5 ps, cooled it to 1400 K in 9 ps and then to 100 K, and relaxed it. r²SCAN at 500 eV (PAW, Γ point, dipole correction) then relaxed it for up to 12 steps, towards 0.12 eV/Å. Atoms tagged 0 stayed where the potentials put them, and those tagged 2 moved as one body. The undoped stacks' and crystalline oxides' values were calculated beforehand in the DFT code, with the same PAW files. A threshold shift is the vacuum step of a blank, which is the same stack with a layer of HfO₂, less this stack's. The blank's layer has as many cations as this one. What HSE06 adds to the blank is taken from a blank with eight. No cell was tested for whether bonds still join the silica to the hafnia.", "check_against_measurements": "At this dose the method failed its check. With La, Al and Y, mean shifts from the blank were 0.165 V off, where predicting no shift gives 0.166, though the three came out in the measured order. From the stack with no layer, which wasn't the check's zero, they were 0.05 V off. The measured values were interpolated or scaled from other doses, and the other elements and quantities are unchecked at this one. No measured shift was compared for Be.", "limits": "There is no silicon channel, gate metal or fixed charge, and the layer was put at the interface by hand. The potentials have no explicit long-range electrostatics. PET-MAD's energies favour large dipoles more than r²SCAN's do, so it probably exaggerates differences between layers. The slab's free faces can set its gap. The melt's height is fixed by an assumed volume for each oxide, which the added thickness mostly repeats.", "note": "This is one small glass. Its step scatters from glass to glass by 0.6 to 1.2 V, depending on the layer, so only the mean of many is a prediction. A state's shares are as the DFT code divides it among the atoms, and another division would give other shares.", "zero_of_the_shifts": "The blank only adds HfO₂ to HfO₂, which should shift nothing, yet its vacuum step lies 0.21 ± 0.05 V from that of the stack with no layer, for an unknown cause. So the zero of these shifts is unsure by about that much, and those from the blank were mostly more negative than the measured ones.", "threshold_shift_of_all_cells_V": {"mean": 0.007, "standard_error": 0.064, "cells": 128, "mean_from_the_stack_with_no_layer": 0.22}, "r2SCAN": {"vacuum_step_hafnia_less_silica_eV": -1.651, "slab_gap_eV": 2.861, "highest_filled_state_shares": {"Si": 0.0, "O": 0.94, "Hf": 0.06, "Be": 0.01}, "lowest_empty_state_shares": {"Si": 0.0, "O": 0.36, "Hf": 0.64, "Be": 0.0}, "threshold_shift_V": -0.518, "largest_force_left_eV_per_angstrom": 0.112, "dopants": {"Be": {"effective_coordination_number": 3.03, "oxygen_bond_angstrom": 1.562, "share_of_its_oxygens_on_Si": 0.33, "share_of_its_oxygens_on_Hf": 0.75}}, "Si_O_Si_bridges": 41, "oxygens_on_one_Si": 14, "O_O_bonds": 0}, "structure_from_the_learned_potentials": {"cell_angstrom": [10.5, 10.5, 28.0], "elements": "Si Si O O Si O Si O Si Si O O O O O O Si O O Si O O Si O O O O O Si O O O O Si O O Si Si O O Si O Si Si O O Si Si O O O O O O Si O O O O O O O Si O O Si O Si Si O O Si O O O O O O Hf O Hf O O O Hf O O O O O O O Hf O O Hf O O O Hf O Hf Hf Hf Hf O Hf O Hf Hf O Hf O O O O O Hf O O Hf Hf O O Hf Hf O O O O O O O O O Hf Hf O O O Hf O Hf Hf Be O O Be O O Be Be", "tags": "01010000111000011101111001001111111001100001110001010110001110011110111022211112211121111122122211112122122121122121211221212111121112221121111211111111", "positions_angstrom": [[4.026, 0.804, 6.382], [9.452, 2.779, 13.702], [7.85, 9.579, 5.536], [8.01, 2.877, 14.35], [6.425, 9.243, 6.294], [7.815, 1.216, 8.75], [9.622, 6.257, 6.212], [5.628, 2.714, 9.03], [6.016, 6.254, 13.049], [2.816, 2.58, 10.871], [1.277, 5.593, 11.9], [0.784, 2.546, 5.691], [5.471, 4.987, 5.743], [0.204, 5.222, 5.511], [9.85, 6.064, 7.83], [7.914, 6.792, 10.103], [6.907, 2.05, 9.851], [2.035, 9.861, 9.745], [6.724, 6.075, 7.804], [6.536, 6.504, 9.332], [10.384, 4.473, 10.014], [3.676, 3.896, 10.444], [0.445, 4.227, 11.533], [9.876, 7.841, 5.864], [8.093, 5.905, 5.702], [3.194, 4.598, 16.246], [2.8, 4.302, 5.631], [1.184, 4.244, 7.704], [0.856, 10.013, 16.218], [6.23, 1.11, 10.997], [1.607, 6.269, 9.322], [2.222, 1.968, 9.503], [3.728, 1.541, 11.675], [4.802, 4.05, 9.294], [5.906, 5.092, 9.991], [3.598, 0.368, 7.916], [8.024, 10.09, 8.66], [1.778, 6.728, 10.867], [4.643, 5.415, 13.318], [4.524, 2.376, 6.226], [1.084, 0.961, 5.995], [5.212, 10.276, 5.91], [9.383, 9.387, 6.106], [10.234, 10.289, 13.264], [6.545, 6.926, 14.423], [0.65, 7.923, 11.056], [1.238, 4.073, 6.092], [2.177, 0.593, 8.704], [4.113, 4.438, 7.883], [5.317, 7.556, 9.507], [6.049, 7.687, 5.895], [3.22, 7.339, 11.137], [2.629, 0.649, 5.514], [7.599, 9.474, 10.11], [4.96, 0.464, 11.742], [6.734, 9.429, 7.896], [9.28, 9.691, 7.711], [1.032, 0.646, 7.582], [7.687, 3.226, 10.583], [1.515, 3.03, 11.69], [5.781, 4.815, 16.139], [10.432, 10.447, 5.413], [4.257, 4.004, 6.326], [9.721, 1.304, 13.121], [10.478, 3.202, 14.944], [0.901, 9.561, 10.825], [1.082, 10.179, 12.302], [0.467, 5.274, 8.724], [4.68, 8.037, 10.924], [7.115, 5.309, 12.383], [9.955, 9.869, 10.244], [6.55, 6.152, 6.209], [5.517, 9.84, 21.775], [7.983, 8.421, 20.432], [2.967, 9.964, 21.888], [9.139, 9.171, 12.832], [0.174, 10.015, 14.773], [0.133, 0.853, 19.843], [1.814, 3.017, 16.193], [10.49, 9.991, 21.931], [9.819, 1.417, 21.578], [2.041, 6.772, 18.069], [0.138, 8.305, 19.816], [5.214, 0.07, 13.277], [9.586, 4.754, 21.445], [5.462, 2.442, 14.811], [8.348, 2.702, 17.72], [6.949, 0.765, 16.131], [3.715, 1.039, 16.285], [0.043, 5.275, 19.73], [3.078, 6.621, 21.816], [8.007, 4.569, 20.261], [4.183, 1.195, 18.221], [0.582, 3.08, 21.725], [8.452, 6.447, 21.906], [6.738, 10.025, 20.205], [2.037, 8.934, 16.179], [4.504, 9.625, 10.951], [5.396, 5.006, 19.747], [8.948, 8.241, 18.175], [5.547, 1.365, 19.969], [3.343, 8.349, 17.577], [4.222, 8.303, 21.327], [1.912, 3.076, 20.199], [5.218, 0.337, 15.216], [2.735, 8.33, 19.912], [1.623, 10.027, 20.282], [9.76, 3.909, 12.561], [4.274, 1.117, 21.579], [9.722, 1.272, 18.051], [10.002, 6.771, 17.415], [9.644, 8.096, 21.483], [0.392, 6.506, 21.787], [2.648, 2.93, 14.457], [2.812, 4.868, 19.972], [0.085, 3.013, 18.794], [5.8, 1.807, 22.587], [4.466, 4.568, 17.843], [4.84, 8.773, 16.018], [8.669, 3.026, 22.287], [6.948, 6.395, 20.389], [9.202, 4.706, 18.17], [8.058, 0.937, 20.857], [0.566, 4.705, 16.755], [4.341, 5.004, 21.481], [4.291, 4.014, 14.634], [5.469, 2.831, 17.679], [2.738, 10.119, 18.396], [5.69, 7.539, 12.076], [3.498, 3.081, 21.65], [8.192, 10.375, 18.528], [4.659, 6.67, 17.575], [7.471, 8.603, 16.877], [5.57, 6.833, 21.763], [2.752, 1.212, 20.058], [1.705, 6.531, 20.218], [7.022, 3.034, 16.089], [5.523, 8.246, 19.76], [6.03, 4.36, 22.267], [2.879, 2.986, 18.194], [8.82, 8.377, 11.045], [5.653, 10.276, 18.169], [6.135, 7.213, 16.291], [6.859, 2.874, 21.347], [0.894, 6.179, 17.266], [0.874, 1.155, 16.676], [10.246, 9.661, 17.364], [7.027, 10.218, 17.351], [8.529, 4.69, 16.25], [7.793, 6.434, 18.507], [7.124, 4.489, 11.142], [9.918, 4.407, 15.711]]}, "structure_after_r2SCAN": {"cell_angstrom": [10.5, 10.5, 28.0], "elements": "Si Si O O Si O Si O Si Si O O O O O O Si O O Si O O Si O O O O O Si O O O O Si O O Si Si O O Si O Si Si O O Si Si O O O O O O Si O O O O O O O Si O O Si O Si Si O O Si O O O O O O Hf O Hf O O O Hf O O O O O O O Hf O O Hf O O O Hf O Hf Hf Hf Hf O Hf O Hf Hf O Hf O O O O O Hf O O Hf Hf O O Hf Hf O O O O O O O O O Hf Hf O O O Hf O Hf Hf Be O O Be O O Be Be", "tags": "01010000111000011101111001001111111001100001110001010110001110011110111022211112211121111122122211112122122121122121211221212111121112221121111211111111", "positions_angstrom": [[4.026, 0.804, 6.382], [9.542, 2.852, 13.786], [7.85, 9.579, 5.536], [8.111, 2.922, 14.468], [6.425, 9.243, 6.294], [7.815, 1.216, 8.75], [9.622, 6.257, 6.212], [5.628, 2.714, 9.03], [6.053, 6.29, 13.08], [2.825, 2.586, 10.872], [1.304, 5.604, 11.898], [0.784, 2.546, 5.691], [5.471, 4.987, 5.743], [0.204, 5.222, 5.511], [9.85, 6.064, 7.83], [7.927, 6.809, 10.117], [6.91, 2.056, 9.852], [2.039, 9.867, 9.754], [6.724, 6.075, 7.804], [6.552, 6.519, 9.334], [10.397, 4.477, 10.028], [3.682, 3.903, 10.444], [0.467, 4.24, 11.545], [9.876, 7.841, 5.864], [8.093, 5.905, 5.702], [3.266, 4.624, 16.348], [2.8, 4.302, 5.631], [1.184, 4.244, 7.704], [0.889, 10.07, 16.283], [6.241, 1.114, 11.003], [1.589, 6.293, 9.324], [2.23, 1.968, 9.507], [3.736, 1.554, 11.685], [4.809, 4.056, 9.292], [5.909, 5.107, 9.988], [3.598, 0.368, 7.916], [8.024, 10.09, 8.66], [1.788, 6.745, 10.867], [4.677, 5.48, 13.402], [4.524, 2.376, 6.226], [1.084, 0.961, 5.995], [5.212, 10.276, 5.91], [9.383, 9.387, 6.106], [10.286, 10.341, 13.308], [6.612, 6.977, 14.442], [0.675, 7.944, 11.104], [1.238, 4.073, 6.092], [2.177, 0.593, 8.704], [4.113, 4.438, 7.883], [5.338, 7.578, 9.527], [6.049, 7.687, 5.895], [3.242, 7.336, 11.134], [2.629, 0.649, 5.514], [7.617, 9.478, 10.12], [4.974, 0.492, 11.776], [6.734, 9.429, 7.896], [9.28, 9.691, 7.711], [1.032, 0.646, 7.582], [7.688, 3.237, 10.584], [1.525, 3.033, 11.699], [5.856, 4.888, 16.227], [10.432, 10.447, 5.413], [4.257, 4.004, 6.326], [9.819, 1.376, 13.214], [10.587, 3.301, 15.007], [0.915, 9.579, 10.847], [1.104, 10.216, 12.316], [0.467, 5.274, 8.724], [4.698, 8.048, 10.943], [7.118, 5.317, 12.399], [9.968, 9.87, 10.258], [6.55, 6.152, 6.209], [5.628, 9.889, 21.895], [8.094, 8.469, 20.552], [3.078, 10.012, 22.008], [9.161, 9.258, 12.855], [0.246, 10.043, 14.817], [0.217, 0.841, 19.945], [1.913, 3.04, 16.252], [10.601, 10.04, 22.051], [9.93, 1.466, 21.698], [2.148, 6.808, 18.172], [0.239, 8.34, 19.931], [5.251, 0.16, 13.327], [9.697, 4.803, 21.565], [5.547, 2.514, 14.916], [8.42, 2.725, 17.818], [6.996, 0.793, 16.232], [3.795, 1.119, 16.397], [0.154, 5.338, 19.846], [3.19, 6.67, 21.936], [8.118, 4.618, 20.381], [4.273, 1.262, 18.328], [0.694, 3.129, 21.844], [8.563, 6.495, 22.026], [6.85, 10.074, 20.325], [2.096, 9.018, 16.288], [4.512, 9.632, 11.027], [5.499, 5.056, 19.857], [9.026, 8.268, 18.273], [5.658, 1.413, 20.089], [3.418, 8.424, 17.664], [4.333, 8.352, 21.446], [2.023, 3.125, 20.319], [5.278, 0.433, 15.27], [2.846, 8.379, 20.032], [1.734, 10.075, 20.402], [9.796, 3.955, 12.606], [4.385, 1.166, 21.699], [9.771, 1.292, 18.181], [10.108, 6.818, 17.52], [9.755, 8.145, 21.603], [0.503, 6.555, 21.907], [2.755, 2.981, 14.525], [2.923, 4.917, 20.091], [0.061, 3.037, 19.037], [5.911, 1.856, 22.706], [4.533, 4.658, 17.952], [4.899, 8.842, 16.077], [8.78, 3.075, 22.407], [7.059, 6.444, 20.508], [9.298, 4.732, 18.317], [8.169, 0.985, 20.977], [0.649, 4.705, 16.931], [4.452, 5.053, 21.6], [4.377, 4.088, 14.735], [5.525, 2.915, 17.785], [2.816, 10.172, 18.506], [5.712, 7.562, 12.101], [3.609, 3.13, 21.769], [8.242, 10.404, 18.628], [4.757, 6.74, 17.654], [7.523, 8.621, 16.988], [5.682, 6.882, 21.882], [2.863, 1.261, 20.177], [1.816, 6.579, 20.337], [7.114, 3.095, 16.196], [5.627, 8.292, 19.884], [6.141, 4.408, 22.386], [2.928, 3.036, 18.317], [8.832, 8.413, 11.084], [5.696, 10.306, 18.271], [6.183, 7.286, 16.314], [6.97, 2.922, 21.467], [0.985, 6.202, 17.398], [0.91, 1.207, 16.767], [10.274, 9.708, 17.416], [7.063, 10.238, 17.447], [8.624, 4.732, 16.386], [7.928, 6.476, 18.652], [7.136, 4.512, 11.137], [10.015, 4.447, 15.86]]}, "run_times": ["melt and quench of 2 cells with the learned potential PET-MAD, 64 runs (152 atoms): 2,042 to 4,110 s each on 4 vCPUs (AMD EPYC, Intel Xeon).", "r²SCAN relaxation, 128 runs (152 atoms): 95 to 919 s each on 16 vCPUs (AMD EPYC, Intel Xeon).", "HSE06 single point, 4 runs (152 atoms): 384 to 696 s each on 16 vCPUs (AMD EPYC, Intel Xeon)."]}